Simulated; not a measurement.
{"formula": "TaAl3", "space_group": "I4/mmm", "property": "vacancy", "of": {"defect": "Ta vacancy", "charge": 0}, "method": {"name": "r²SCAN supercell, relaxed in a fixed cell", "program": "dft", "known_error": "In 25 pure metals the vacancy's energy was 0.3 eV from the measured one on average and up to 1.1 eV off; no alloy or metallic compound was checked, and of magnetic compounds only two oxides, whose O vacancies were 0.3 and 0.9 eV too high."}, "notes": ["It is in a supercell of 64 atoms that repeats every 10.8 Å.", "In the compound the chemical potential of Ta is at most its element's, and wherever it is lower, the vacancy costs less by as much.", "The values leave out spin–orbit coupling."], "values": {"formation_energy_with_its_atom_put_in_its_element_eV": 2.07, "the_same_with_no_atom_moved_eV": 2.26, "element_as": "bcc Ta (space group Im-3m)", "change_of_net_moment_muB": 0.0}, "structure": {"cell": {"a": 3.836, "c": 8.504}, "sites": [["Ta", "2a", 0, 0, 0], ["Al", "2b", 0, 0, 0.5], ["Al", "4d", 0, 0.5, 0.25]], "relaxed_in": "r²SCAN", "starting_structure": "a measured one from the Crystallography Open Database"}, "ground_state": {"method": "r²SCAN", "program": "dft", "energy_above_hull_meV_per_atom": 0, "magnetic_order": "none"}, "notes_on_the_results": {"notes": ["Relaxing moves the nearest atoms: 12 Al by between 0.11 Å inwards and 0.02 Å outwards.", "A learned potential (PET-OMat) gave DFT its first guess, and found no other low minimum by pushing the atoms around this vacancy."]}, "run_times": {"this_property": ["The learned potential PET-OMat, relaxations of a supercell with a vacancy (63 atoms, 1 defect position): 29 s on 16 vCPUs (AMD EPYC).", "r²SCAN relaxation in a fixed cell, 2 runs (16 k-points): 34 s (64 atoms, 5 steps) and 56 s (63 atoms, 4 steps) on 16 vCPUs.", "r²SCAN single point, 4 runs (63 atoms): from 11 s (16 k-points) to 43 s (144 k-points) on 16 vCPUs, summing to 2.0 min.", "r²SCAN single point, 2 runs (4 atoms): 1 s (256 k-points) and 2 s (2,304 k-points) on 4 vCPUs (AMD EPYC).", "Together these used 64 vCPU-minutes.", "Its runs, timed or not, include those on the perfect crystal, but not any shared ones behind its element's energy."]}}